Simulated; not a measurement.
{"formula": "HfPdSn", "space_group": "F-43m", "property": "relaxed structure and ground state", "method": {"name": "PBE0", "program": "dft", "in_general": "The crystal is relaxed with density functional theory in a plane-wave PAW code, using PBE0, a hybrid functional with a quarter of exact exchange, with spin. DFT starts from a learned potential's guess (PET-MAD or PET-OMat) where that lies near the starting structure, and from the starting structure too where the guess goes far. A few collinear magnetic orders are tried wherever a moment survives, and the relaxation keeps the starting symmetry unless such an order lowers it. All this is at 0 K, for perfectly ordered crystals, without zero-point energy, spin–orbit coupling, a Hubbard U or long-range dispersion forces. Here r²SCAN relaxes each crystal first and searches its magnetic orders. PBE0 then relaxes it again on a coarser k-mesh, and its energy is corrected to the usual mesh by the change that r²SCAN shows between the two. In HSE06, where we tested it, that leaves an error of about 2 meV per atom in an insulator, and up to 20 in a metal. Where both functionals give a crystal no moments and a gap of over 0.15 eV, and r²SCAN shows that the coarser mesh displaces its structure, that is corrected in the same way."}, "structure": {"cell": {"a": 6.318}, "sites": [["Hf", "4a", 0, 0, 0], ["Pd", "4c", 0.25, 0.25, 0.25], ["Sn", "4b", 0.5, 0.5, 0.5]], "relaxed_in": "PBE0", "starting_structure": "a measured one from the Crystallography Open Database", "before_relaxation": {"space_group": "F-43m", "cell": {"a": 6.299}, "sites": [["Hf", "4a", 0, 0, 0], ["Pd", "4c", 0.25, 0.25, 0.25], ["Sn", "4b", 0.5, 0.5, 0.5]]}}, "values": {"volume_Å3_per_atom": 21.02, "density_g_per_cm3": 10.63, "formation_energy_eV_per_atom": -0.885, "band_gap_eV": 1.19, "least_direct_gap_eV": 2.4, "magnetic_order": "none"}, "measured": ["Measured at an unlisted temperature: a = 6.299 Å (Marazza et al., Journal of the Less-Common Metals 39, 341, 1975; COD 1527754). The relaxed volume is 0.9% larger."], "notes_on_the_results": {"notes": ["Relaxed HfPdSn: space group F-43m, 3 atoms in the primitive cell, 21.02 Å³ per atom, 10.63 g/cm³", "Neighbours: Hf has 4 Pd at 2.74 Å and 6 Sn at 3.16 Å. Pd has 4 Hf at 2.74 Å and 4 Sn at 2.74 Å. Sn has 4 Pd at 2.74 Å and 6 Hf at 3.16 Å.", "Formation energy: −0.885 eV per atom, from hcp Hf (space group P6_3/mmc), fcc Pd (space group Fm-3m, ferromagnetic in the lowest state that our search found in PBE0, unlike the real metal) and grey Sn (space group Fd-3m).", "Magnetism: no moments. No lower state with moments came from a search in r²SCAN, or from a start with high spins in PBE0.", "r²SCAN had relaxed the crystal to 21.07 Å³ per atom.", "Band gap (PBE0): 1.19 eV, indirect, from Γ to X. The least direct gap is 2.40 eV, at X. On this structure r²SCAN's gap is 0.48 eV, and its least direct gap is 1.56 eV."]}, "run_times": {"this_calculation": ["r²SCAN single point, 5 runs (3 atoms): from 2 s (5×5×5 k-mesh) to 3 s (864 k-points) on 4 vCPUs (AMD EPYC), summing to 14 s.", "r²SCAN relaxation (3 atoms, 7×7×7 k-mesh, 4 steps): 4 s on 4 vCPUs (AMD EPYC).", "PBE0 single point, 3 runs (3 atoms): from 6 s (5×5×5 k-mesh) to 13 s (6×6×6 k-mesh) on 16 vCPUs, summing to 28 s.", "PBE0 single point (3 atoms, 5×5×5 k-mesh, spin-polarised): 22 s on 16 vCPUs (AMD EPYC).", "PBE0 relaxation (3 atoms, 5×5×5 k-mesh, 3 steps): 10 s on 16 vCPUs (AMD EPYC).", "r²SCAN single point with band energies, 2 runs (3 atoms, 7×7×7 k-mesh): 3 s (bands at 72 k-points) and 3 s (bands at 5 k-points) on 4 vCPUs (AMD EPYC).", "Together these used 18 vCPU-minutes."]}}